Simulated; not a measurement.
{"formula": "HfZrO4", "space_group": "P2_1/c", "property": "Seebeck coefficient against doping and temperature", "of": {"carriers": "holes"}, "method": {"name": "Boltzmann equation at a constant relaxation time, on HSE06's bands with spin–orbit coupling, as our own script fitted them to its levels and r²SCAN's", "program": "The DFT code and BoltzTraP2 26.3.1", "known_error": "In our only tests with gaps over 1 eV in r²SCAN, on three oxides and TiCoSb, whose gaps reach 2.2 eV, it fell short of all 14 measured coefficients, typically by a third."}, "notes": ["BoltzTraP2 interpolated the bands from 308 k-points that symmetry leaves distinct, and misses further points near the edges by about 1 meV.", "Each mass is that of one parabolic band with as many holes and the same conductivity or Seebeck coefficient.", "The values without an axis are for grains of all orientations side by side. In so low a symmetry the axes are the conductivity's principal ones, which are found anew at each doping and temperature.", "While one sign of carrier conducts, the coefficient depends on how the relaxation time changes with energy, and not on its length. The second set of values has scattering in proportion to the density of states, which in doped crystals missed measurements by more, nearly always falling short, and sometimes had the wrong sign.", "Doping only moves the Fermi level in the static crystal's bands, which is crude at 10²¹ per cm³. Phonon drag and polarons are left out, and whether the crystal can be so doped or so heated isn't calculated.", "The remaining notes are on the crystal's structure and ground state.", "The gap in r²SCAN is typically 20 to 30% too narrow, by our tests."], "caution": "Some of these results are doubtful; see the notes after them.", "values": {"net_doping_per_cm3": [1e+18, 1e+19, 1e+20, 1e+21], "seebeck_coefficient_microvolt_per_K": {"300 K": [575, 378, 189, 55], "600 K": [664, 466, 271, 104], "900 K": [719, 521, 324, 147]}, "seebeck_coefficient_with_scattering_by_density_of_states_microvolt_per_K": {"300 K": [527, 331, 149, 31], "600 K": [614, 417, 224, 63], "900 K": [663, 465, 269, 91]}, "seebeck_coefficient_by_axis_microvolt_per_K": {"best conducting": {"300 K": [574, 377, 188, 55], "600 K": [662, 464, 270, 104], "900 K": [720, 522, 326, 152]}, "second": {"300 K": [574, 377, 188, 54], "600 K": [662, 464, 270, 103], "900 K": [717, 519, 323, 146]}, "third": {"300 K": [577, 379, 190, 58], "600 K": [666, 468, 274, 105], "900 K": [719, 521, 324, 144]}}, "conductivity_over_relaxation_time_1e18_per_ohm_m_s": {"300 K": [0.015, 0.15, 1.5, 14], "600 K": [0.014, 0.14, 1.4, 13], "900 K": [0.014, 0.14, 1.4, 13]}, "conductivity_over_relaxation_time_by_axis_1e18_per_ohm_m_s": {"best conducting": {"300 K": [0.015, 0.15, 1.5, 14], "600 K": [0.015, 0.15, 1.5, 14], "900 K": [0.014, 0.14, 1.4, 13]}, "second": {"300 K": [0.015, 0.15, 1.5, 14], "600 K": [0.015, 0.15, 1.5, 14], "900 K": [0.014, 0.14, 1.4, 13]}, "third": {"300 K": [0.014, 0.14, 1.4, 13], "600 K": [0.014, 0.14, 1.4, 13], "900 K": [0.013, 0.13, 1.3, 12]}}, "fermi_level_below_the_valence_band_top_eV": {"300 K": [-0.11, -0.05, 0.02, 0.19], "600 K": [-0.27, -0.15, -0.02, 0.17], "900 K": [-0.46, -0.28, -0.09, 0.15]}, "conductivity_mass_in_electron_masses": {"300 K": [1.9, 1.9, 1.9, 2.0], "600 K": [2.0, 2.0, 2.0, 2.1], "900 K": [2.1, 2.1, 2.1, 2.2]}, "seebeck_mass_in_electron_masses": {"300 K": [1.9, 1.9, 1.9, 1.9], "600 K": [1.9, 1.9, 1.9, 1.9], "900 K": [1.9, 1.9, 1.9, 2.0]}, "highest_power_factor_over_relaxation_time_1e10_W_per_m_K2_s": {"300 K": 5.7, "600 K": 15, "900 K": 28}, "doping_at_that_power_factor_per_cm3": {"300 K": 2e+20, "600 K": 6e+20, "900 K": 1e+21}, "seebeck_coefficient_at_that_power_factor_microvolt_per_K": {"300 K": 136, "600 K": 137, "900 K": 147}, "gap_of_these_bands_eV": 5.36}, "structure": {"cell": {"a": 5.834, "b": 4.853, "c": 5.833, "beta": 112.55}, "sites": [["Hf", "2a", 0, 0, 0], ["Zr", "2d", 0.5, 0, 0.5], ["O", "4e", 0.151, 0.1963, 0.3452], ["O", "4e", 0.3456, 0.6929, 0.6507]], "relaxed_in": "r²SCAN", "starting_structure": "a calculated one from the Materials Project"}, "ground_state": {"method": "r²SCAN", "program": "dft", "energy_above_hull_meV_per_atom": 52, "magnetic_order": "none"}, "notes_on_the_results": {"notes": ["The bands are r²SCAN's, corrected by a fit to HSE06's own levels at 41 k-points. Near the edges the fit misses a point that is left out of it by about 5 meV, on average.", "The bands have a gap of 5.36 eV, against a gap of 4.26 eV in r²SCAN with spin–orbit coupling.", "Within 0.3 eV of their top, the valence bands have maxima at Γ (one valley).", "The highest power factor is sought among the dopings of 10¹⁷ to 10²¹ per cm³ that give the coefficient the carriers' own sign, and leave the Fermi level within 0.5 eV of the gap. At 900 K it is still rising at one of those limits.", "The remaining notes are on the crystal's structure and ground state.", "Another structure of this formula, one from the Materials Project in space group I4_1md, lies 14 meV per atom below the crystal."]}, "run_times": {"this_property": ["r²SCAN+SOC single point with band energies, 6 runs (12 atoms, 64 k-points): from 10 s (bands at 10 k-points) to 27 s (bands at 113 k-points) on 16 vCPUs (AMD EPYC), summing to 1.8 min.", "Gaussian-process model of a hybrid's correction to the bands, 3 runs: 2 to 3 s each on 4 vCPUs (AMD EPYC), summing to 7 s.", "HSE06+SOC single point with band energies, 2 runs (12 atoms, 24 k-points, light settings): 67 s (bands at 12 k-points) and 72 s (bands at 18 k-points) on 16 vCPUs (AMD EPYC).", "BoltzTraP2, band interpolation and Boltzmann transport (12 atoms, 11 bands, 308 irreducible k-points): 10 s on 4 vCPUs (AMD EPYC).", "BoltzTraP2, band interpolation and search for valleys (12 atoms, 11 bands, 308 irreducible k-points): 5 s on 4 vCPUs (AMD EPYC).", "Together these used 68 vCPU-minutes."]}}